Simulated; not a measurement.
{"formula": "Zr4Ni", "space_group": "P-1", "property": "Bader charges", "method": {"name": "r²SCAN, with Bader's analysis of the density", "program": "our DFT code", "known_error": "In our tests on over 100 crystals, our DFT code's and VASP's mean charges of an element differed by 0.01 e in the median, and by about 0.3 e at most, in perchlorates, where our DFT code's match a calculation with all the electrons."}, "notes": ["Sites are numbered by element in the order of the structure's list, and are given only where an element's atoms differ by 0.05 e or more.", "A Bader charge is not an oxidation state: in a salt it's usually smaller, and in an alloy it also counts how the atoms share the space.", "Our own script averages the atoms' charges, and gives any maximum of the density on a bond between two like atoms of a non-metal or metalloid to those atoms.", "Electrons between the atoms, as in an electride, count as an atom's unless the density has a maximum there."], "structure": {"cell": {"a": 5.037, "b": 5.583, "c": 8.406, "alpha": 72.56, "beta": 85.79, "gamma": 65.8}, "sites": [["Zr", "2i", 0.081, 0.3695, 0.3708], ["Zr", "2i", 0.2041, 0.2092, 0.0037], ["Zr", "2i", 0.284, 0.8576, 0.7481], ["Zr", "2i", 0.3955, 0.7579, 0.3673], ["Ni", "2i", 0.3231, 0.6434, 0.0845]], "relaxed_in": "r²SCAN", "starting_structure": "a calculated one from the Alexandria database"}, "values": {"mean_charges_e": {"Zr": 0.42, "Ni": -1.7}, "charges_of_unlike_sites_e": {"Zr1": 0.03, "Zr2": 0.92, "Zr3": 0.48, "Zr4": 0.27}, "mean_basin_volumes_Å3": {"Zr": 20.6, "Ni": 20.2}}, "ground_state": {"method": "r²SCAN", "program": "our DFT code", "energy_above_hull_meV_per_atom": 48, "magnetic_order": "none"}, "run_times": {"this_property": ["Our DFT code, r²SCAN single point with Bader charges (10 atoms, 486 k-points): 22 s on 16 vCPUs (AMD EPYC)."]}}